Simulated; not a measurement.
{"formula": "BaNb4O6", "space_group": "P4/mmm", "property": "Raman spectrum", "method": {"name": "harmonic modes at Γ, from force constants by perturbation theory in r²SCAN", "program": "The DFT code, with our own scripts for the modes and their symmetries", "known_error": "In our tests on 8 metals, half of 23 measured Raman lines were met within 2.1%, but three were 13 to 15% off."}, "notes": ["The lines' areas aren't calculated.", "The k-points can move a metal's low modes far: in our tests a denser mesh raised one by half in one metal, and made a large imaginary one real in another."], "caution": "Some of these results are doubtful; see the notes after them.", "values": {"lines_allowed_by_symmetry": 6, "strongest_line_cm-1": null, "strongest_line_percent_of_area": null, "strongest_line_efficiency_1e-9_per_cm_per_sr": null, "total_efficiency_1e-9_per_cm_per_sr": null, "lines": [{"frequency_cm-1": 162, "symmetry": "Eg", "kinetic_energy_and_motion": "Nb 84%, O 16%"}, {"frequency_cm-1": 257, "symmetry": "A1g", "kinetic_energy_and_motion": "Nb 93%"}, {"frequency_cm-1": 315, "symmetry": "Eg", "kinetic_energy_and_motion": "O 88%"}, {"frequency_cm-1": 465, "symmetry": "Eg", "kinetic_energy_and_motion": "O 96%; stretches Nb–O"}, {"frequency_cm-1": 503, "symmetry": "B1g", "kinetic_energy_and_motion": "O 100%; stretches Nb–O"}, {"frequency_cm-1": 556, "symmetry": "A1g", "kinetic_energy_and_motion": "O 93%; stretches Nb–O"}], "optical_modes_by_where_symmetry_allows_them": {"Raman": "2A1g + B1g + 3Eg", "infrared": "5A2u + 7Eu", "neither Raman nor infrared": "2B2u"}}, "structure": {"cell": {"a": 4.192, "c": 8.215}, "sites": [["Ba", "1a", 0, 0, 0], ["Nb", "2e", 0, 0.5, 0.5], ["Nb", "2h", 0.5, 0.5, 0.2536], ["O", "1b", 0, 0, 0.5], ["O", "1c", 0.5, 0.5, 0], ["O", "4i", 0, 0.5, 0.243]], "relaxed_in": "r²SCAN", "starting_structure": "a calculated one from the Materials Project"}, "ground_state": {"method": "r²SCAN", "program": "dft", "energy_above_hull_meV_per_atom": 0, "magnetic_order": "none"}, "notes_on_the_results": {"notes": ["In r²SCAN the crystal has no gap, so any laser would be in resonance.", "A separate calculation of its harmonic spectrum, by frozen waves, found no imaginary mode at its own wavevectors."]}, "run_times": {"this_property": ["r²SCAN DFPT Γ-point phonons with their ground state (11 atoms, 576 k-points): 11 min on 16 vCPUs (Intel Xeon)."]}}